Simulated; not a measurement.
{"formula": "Co9S8", "space_group": "Fm-3m", "property": "phonon-limited electrical resistivity", "method": {"name": "An attempt at harmonic phonons and their coupling to the electrons by linear response in r²SCAN, without spin–orbit coupling, and then at the Boltzmann equation, whose result our own script scales to the converged plasma energy", "program": "dft", "known_error": "In our tests it gave 0.35 to 1.6 times the measured resistivities of 37 compounds, and typically 0.85 times."}, "notes": ["The remaining notes are on the crystal's structure and ground state.", "r²SCAN puts the magnetic metals Cr, Fe and Co too low in energy beside many of their compounds, so this crystal's energy above the hull may be too high."], "caution": "Some of these results are doubtful; see the notes after them.", "values": {"resistivity_300K_microohm_cm": null}, "structure": {"cell": {"a": 9.724}, "sites": [["Co", "4a", 0, 0, 0], ["Co", "32f", 0.3738, 0.3738, 0.3738], ["S", "8c", 0.25, 0.25, 0.25], ["S", "24e", 0.2387, 0, 0]], "relaxed_in": "r²SCAN", "starting_structure": "a measured one from the Crystallography Open Database"}, "ground_state": {"method": "r²SCAN", "program": "dft", "energy_above_hull_meV_per_atom": 50, "magnetic_order": "antiferromagnetic", "kind_of_order_is_decided_in_this_method": false}, "notes_on_the_results": {"notes": ["No value is given. The ground state has moments, which a run in PBEsol didn't keep, and this calculation is of the crystal without them.", "The run's numbers follow all the same. They may be far off.", "The DFT code relaxed the crystal again in r²SCAN, where its volume is 0.3% smaller. Linear response gave its harmonic phonons and their coupling to the electrons, on a mesh that stands for a supercell 14 Å wide. The electrons' smearing of 0.4 eV, with which the phonons were calculated, can hide a weak charge-density wave. For the sums over the Fermi surface, the phonons and their coupling were interpolated onto a much denser mesh.", "By the Boltzmann equation, phonons give a perfect crystal 24.5 μΩ cm at 300 K.", "Carriers, in r²SCAN: a plasma energy of 2.23 eV, 0.29 states per eV per atom at the Fermi level, and a root mean square speed of 0.30 × 10⁶ m/s.", "Scattering: λ = 0.11, and λ_tr = 0.11 with each collision counted by how much it turns the current. Half of λ_tr comes from phonons under 27.0 meV. The lifetime, by Drude's formula, is 40.2 fs.", "In μΩ cm, the resistivity is 1207 λ_tr over the square of the plasma energy in eV, times 0.89 for how fully 300 K excites the phonons, and times 1.01 for the rest: the current favours the states that scatter least, and the bands change within kT of the Fermi level. With only the temperature and the phonons' excitation changed, as in Ziman's formula, it rises by 0.408% per K at 300 K, and falls to 2.36 μΩ cm at 77 K, where that formula errs high. Half of the resistivity at 77 K comes from phonons under 17.7 meV.", "The mean free path, weighted by the current, is 12.6 nm. A square wire 8 nm wide along an edge of the cubic cell would have 49.9 μΩ cm, if its walls scatter every electron diffusely. Wires in other directions may differ: in our two tests on cubic metals, they gave up to 7% more in NiAl, and about twice as much in ReO₃.", "By Drude's formula, the resistivity is scaled from the plasma energy on the Fermi surface's mesh to the converged one. The mean free path isn't scaled, and its change with the mesh isn't given. With an eighth of the points on the mesh for the Fermi surface, the resistivity comes out within 1%, and the wire's differs by under 1%. The full mesh's density of states is within 3% of the converged one. The phonons' own mesh wasn't refined.", "The remaining notes are on the crystal's structure and ground state.", "Its volume ends 6% smaller than in the measured structure from which it began, which is beyond the usual error.", "An atom of Co has a shortest bond of 2.32 Å, against 2.48 in the starting structure. So it may have ended in a lower spin state than the real crystal's, and then the structure, moments and gap aren't the real one's.", "Learned potentials relaxed some other structures of this formula and put them higher, and DFT didn't calculate them, so one may still be lower.", "The magnetic order is undecided, since the lowest states are too close to rank with confidence. DFT often gives a metal weak moments that the real one lacks, so this one's may not be real."]}, "run_times": {"this_property": ["r²SCAN single point, 2 runs (17 atoms): 8 s (4×4×4 k-mesh) and 10 s (7×7×7 k-mesh) on 4 vCPUs (AMD EPYC).", "r²SCAN relaxation (17 atoms, 6×6×6 k-mesh, 5 steps): 9 s on 16 vCPUs (AMD EPYC).", "r²SCAN DFPT electron–phonon coupling with its ground state, Boltzmann resistivity and Eliashberg equations (17 atoms, 4×4×4 k-mesh, 2×2×2 q-mesh, 12×12×12 fine k- and q-mesh): 9.3 min on 60 vCPUs (AMD EPYC).", "Together these used 9.3 vCPU-hours."]}}